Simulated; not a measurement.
{"formula": "Tl2MgMnO6", "space_group": "R3", "property": "altermagnetism and spin splitting", "method": {"name": "r²SCAN", "program": "dft", "known_error": "Its classing of a given order agreed with a second analysis for all 137 antiferromagnets in our tests, so it is as sure as the calculated order and structure."}, "notes": ["These values belong to the calculated collinear order, which may well not be the real one, and another order would have others.", "The values leave out spin–orbit coupling.", "The remaining notes are on the crystal's structure and ground state.", "r²SCAN can choose the wrong magnetic order, or give one to a crystal that really has none."], "caution": "The crystal's structure or ground state is in some doubt; see the notes after the results.", "values": {"is_altermagnet": false, "largest_spin_moment_within_a_sphere_μB": 2.49}, "structure": {"cell": {"a": 5.367, "c": 13.566}, "sites": [["Tl", "3a", 0, 0, 0], ["Tl", "3a", 0, 0, 0.4994], ["Mg", "3a", 0, 0, 0.233], ["Mn", "3a", 0, 0, 0.7295], ["O", "9b", 0.0098, 0.6055, 0.4713], ["O", "9b", 0.0777, 0.3609, 0.3102]], "relaxed_in": "r²SCAN", "starting_structure": "a calculated one from the Alexandria database"}, "ground_state": {"method": "r²SCAN", "program": "dft", "energy_above_hull_meV_per_atom": 33, "magnetic_order": "antiferromagnetic"}, "notes_on_the_results": {"notes": ["In the calculated order, spins are opposed in 2/3 of the Mn–Mn pairs at 5.37 Å and in 2/3 at 5.48 Å. The real crystal's pattern can be another.", "It isn't an altermagnet, since a translation takes one spin's atoms to the other's, which makes the two spins' bands the same at every k-point. None of the orders that were searched is one.", "The remaining notes are on the crystal's structure and ground state.", "Without a U, the gap in r²SCAN of a compound with moments on an open d shell can be several times too narrow."]}}